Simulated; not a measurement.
{"formula": "K2LiVO4", "space_group": "C2/m", "property": "Seebeck coefficient against doping and temperature", "of": {"carriers": "holes"}, "method": {"name": "Boltzmann equation at a constant relaxation time, on HSE06's bands with spin–orbit coupling, as our own script fitted them to its levels and r²SCAN's", "program": "The DFT code and BoltzTraP2 26.3.1", "known_error": "In our only tests with gaps over 1 eV in r²SCAN, on three oxides and TiCoSb, whose gaps reach 2.2 eV, it fell short of all 14 measured coefficients, typically by a third."}, "notes": ["BoltzTraP2 interpolated the bands from 62 k-points that symmetry leaves distinct, and misses further points near the edges by about 2 meV.", "Each mass is that of one parabolic band with as many holes and the same conductivity or Seebeck coefficient.", "The values without an axis are for grains of all orientations side by side. In so low a symmetry the axes are the conductivity's principal ones, which are found anew at each doping and temperature.", "While one sign of carrier conducts, the coefficient depends on how the relaxation time changes with energy, and not on its length. The second set of values has scattering in proportion to the density of states, which in doped crystals missed measurements by more, nearly always falling short, and sometimes had the wrong sign.", "Doping only moves the Fermi level in the static crystal's bands, which is crude at 10²¹ per cm³. Phonon drag and polarons are left out, and whether the crystal can be so doped or so heated isn't calculated.", "The remaining notes are on the crystal's structure and ground state.", "In a chromate or an alkali metal's vanadate, the gap in r²SCAN can be too wide, as four were by 15 to 23% in our tests."], "caution": "Some of these results are doubtful; see the notes after them.", "values": {"net_doping_per_cm3": [1e+18, 1e+19, 1e+20, 1e+21], "seebeck_coefficient_microvolt_per_K": {"300 K": [756, 557, 360, 171], "600 K": [857, 658, 461, 268], "900 K": [902, 703, 505, 308]}, "seebeck_coefficient_with_scattering_by_density_of_states_microvolt_per_K": {"300 K": [693, 495, 298, 116], "600 K": [809, 611, 413, 225], "900 K": [869, 671, 473, 279]}, "seebeck_coefficient_by_axis_microvolt_per_K": {"best conducting": {"300 K": [746, 548, 350, 155], "600 K": [812, 614, 416, 220], "900 K": [872, 674, 477, 287]}, "second": {"300 K": [770, 572, 376, 198], "600 K": [906, 707, 509, 317], "900 K": [936, 738, 539, 341]}, "third": {"300 K": [773, 575, 379, 199], "600 K": [900, 702, 504, 309], "900 K": [906, 708, 509, 301]}}, "conductivity_over_relaxation_time_1e18_per_ohm_m_s": {"300 K": [0.0024, 0.024, 0.23, 2.0], "600 K": [0.0015, 0.015, 0.15, 1.4], "900 K": [0.0012, 0.012, 0.12, 1.2]}, "conductivity_over_relaxation_time_by_axis_1e18_per_ohm_m_s": {"best conducting": {"300 K": [0.0045, 0.045, 0.44, 3.7], "600 K": [0.0023, 0.023, 0.22, 2.0], "900 K": [0.0015, 0.015, 0.15, 1.5]}, "second": {"300 K": [0.0014, 0.014, 0.13, 1.1], "600 K": [0.0011, 0.011, 0.11, 1.1], "900 K": [0.0012, 0.012, 0.12, 1.2]}, "third": {"300 K": [0.0012, 0.012, 0.12, 1.0], "600 K": [0.001, 0.01, 0.1, 1.0], "900 K": [0.00098, 0.0098, 0.098, 0.95]}}, "fermi_level_below_the_valence_band_top_eV": {"300 K": [-0.17, -0.11, -0.05, 0.01], "600 K": [-0.41, -0.29, -0.17, -0.04], "900 K": [-0.66, -0.48, -0.3, -0.12]}, "conductivity_mass_in_electron_masses": {"300 K": [12, 12, 12, 14], "600 K": [19, 19, 19, 20], "900 K": [23, 23, 23, 23]}, "seebeck_mass_in_electron_masses": {"300 K": [7.6, 7.6, 7.6, 7.4], "600 K": [8.3, 8.3, 8.3, 8.5], "900 K": [7.9, 7.9, 7.9, 7.8]}, "highest_power_factor_over_relaxation_time_1e10_W_per_m_K2_s": {"300 K": 5.8, "600 K": 9.9, "900 K": 11}, "doping_at_that_power_factor_per_cm3": {"300 K": 9e+20, "600 K": 1e+21, "900 K": 1e+21}, "seebeck_coefficient_at_that_power_factor_microvolt_per_K": {"300 K": 180, "600 K": 268, "900 K": 308}, "gap_of_these_bands_eV": 5.65}, "structure": {"cell": {"a": 8.368, "b": 7.68, "c": 7.479, "beta": 90.34}, "sites": [["K", "4g", 0, 0.2154, 0], ["K", "4i", 0.299, 0, 0.3245], ["Li", "4h", 0, 0.1765, 0.5], ["V", "4i", 0.2875, 0, 0.7444], ["O", "4i", 0.0975, 0, 0.6567], ["O", "4i", 0.279, 0, 0.9728], ["O", "8j", 0.1123, 0.3193, 0.3282]], "relaxed_in": "r²SCAN", "starting_structure": "a measured one from the Crystallography Open Database"}, "ground_state": {"method": "r²SCAN", "program": "dft", "energy_above_hull_meV_per_atom": 0, "magnetic_order": "none"}, "notes_on_the_results": {"notes": ["The holes are so heavy that they may hop rather than move in bands, which the calculation assumes.", "The bands are r²SCAN's, corrected by a fit to HSE06's own levels at 38 k-points. Near the edges the fit misses a point that is left out of it by about 2 meV, on average.", "The bands have a gap of 5.65 eV, against a gap of 4.40 eV in r²SCAN with spin–orbit coupling.", "Within 0.3 eV of their top, the valence bands have maxima at Γ (one valley), at Γ (one valley, 0.07 eV lower), at Γ (one valley, 0.13 eV lower), at Γ (one valley, 0.19 eV lower) and further off at other points. Valleys with a barrier of under 15 meV between them count as one.", "The highest power factor is sought among the dopings of 10¹⁷ to 10²¹ per cm³ that give the coefficient the carriers' own sign, and leave the Fermi level within 0.5 eV of the gap. At 600 and 900 K it is still rising at one of those limits."]}, "run_times": {"this_property": ["r²SCAN+SOC single point with band energies, 4 runs (16 atoms, 36 k-points): from 7 s (bands at 18 k-points) to 18 s (bands at 40 k-points) on 16 vCPUs, summing to 47 s.", "Gaussian-process model of a hybrid's correction to the bands, 3 runs: 2 s each on 4 vCPUs (AMD EPYC), summing to 6 s.", "HSE06+SOC single point with band energies, 2 runs (16 atoms, 18 k-points, light settings): 79 s (bands at 18 k-points) and 2.1 min (bands at 12 k-points) on 16 vCPUs.", "BoltzTraP2, band interpolation and Boltzmann transport (16 atoms, 15 bands, 62 irreducible k-points): 7 s on 4 vCPUs (AMD EPYC).", "BoltzTraP2, band interpolation and search for valleys (16 atoms, 15 bands, 62 irreducible k-points): 3 s on 4 vCPUs (AMD EPYC).", "Together these used 69 vCPU-minutes."]}}